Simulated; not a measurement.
{"formula": "CdAs2", "space_group": "I4_122", "property": "point defect", "of": {"defect": "Si on As's site"}, "method": {"name": "r²SCAN+rVV10 supercell at one k-point, searched from several starting structures in PBEsol, corrected for its size, and set against HSE06's band edges", "program": "VASP 6.6.1, with our DFT code for the band edges and the permittivity, and pydefect 0.10.1 for the correction", "known_error": "Twenty-four acceptors' levels were 0.26 eV from measured ones on average, and mostly too deep; formation energies were 0.5 eV off for Schottky and Frenkel pairs, nearly all in halides, and a like calculation of neutral oxygen vacancies was 0.8 eV off."}, "notes": ["Charges from +1 to −1 were calculated, in a supercell of 48 atoms whose images lie 11.3 Å apart. There, at one mean-value k-point, away from Γ, VASP relaxed seven defect structures with PBEsol, and then, with r²SCAN+rVV10, the best at each charge that the defect held. A relaxation stops, often at its first step in the second functional, once it is predicted to gain under 4 meV more in the first or 8 meV in the second, and that gain is counted. One that runs out of steps may have up to 50 meV left. The size correction (after Kumagai and Oba) uses a static permittivity of 17.2 to 18.6 by axis.", "Only the nearest neighbours are listed, so longer bonds may be left out."], "caution": "Some of these results are doubtful; see the notes after them.", "structure": {"cell": {"a": 7.981, "c": 4.691}, "sites": [["Cd", "4a", 0, 0, 0], ["As", "8f", 0.4396, 0.25, 0.125]], "relaxed_in": "r²SCAN+rVV10", "starting_structure": "a calculated one from the Materials Project"}, "values": {"host_band_gap_eV": 0.93, "stable_charges": [0, -1], "transition_levels": [{"charges": "0/-1", "above_valence_band_eV": 0.01, "below_conduction_band_eV": 0.92, "kind": "shallow acceptor"}], "formation_energy_with_fermi_level_at_valence_band_top_eV": {"0": 1.81, "-1": 1.82}, "formation_energy_with_fermi_level_in_mid_gap_eV": 1.35, "growth_for_these_energies": {"favours_the_defect": "most", "chemical_potentials_from_elements_at_0_K_eV": {"Si": -0.36, "As": -0.1}, "in_equilibrium_with": ["solid CdAs from the Materials Project", "solid CdSiAs₂ from the Materials Project"]}}, "ground_state": {"method": "r²SCAN+rVV10", "program": "our DFT code", "energy_above_hull_meV_per_atom": 0, "magnetic_order": "none"}, "notes_on_the_results": {"notes": ["Aligned by the mean electrostatic potential, HSE06's valence-band top lies 0.16 eV below r²SCAN+rVV10's, and its conduction-band bottom 0.16 eV above r²SCAN+rVV10's, whose gap is 0.62 eV with the supercell's settings. Unless it is said below, a deep level stays put while those edges move, so its depth changes by that edge's shift.", "The level (0/−1) is shallow: no deeper state of its hole was found by a search that began in PBEsol, and a hydrogen-like model with a calculated band mass of 0.23 free-electron masses binds it by roughly 0.01 eV.", "At a charge of −1, it has 2 As at 2.38 Å and 2 Cd at 2.56 Å, where As had 2 As at 2.44 Å and 2 Cd at 2.70 Å.", "With the Fermi level at the valence-band top, the formation energy is 1.93 eV at a charge of +1. By these runs that charge is never stable, and in a larger cell the defect may not keep it.", "The remaining notes are on the crystal's structure and ground state.", "At its size, the gap in r²SCAN+rVV10 is typically 20 to 40% too narrow, by our tests, and can be under half the real one."]}, "run_times": {"this_property": ["Our DFT code, r²SCAN single point, 2 runs (6 atoms): 3 s (81 k-points) and 14 s (256 k-points) on 4 vCPUs (AMD EPYC).", "Our DFT code, r²SCAN single point with band energies, 3 runs (6 atoms): from 12 s (160 k-points, bands at 6 k-points) to 20 s (160 k-points, bands at 84 k-points) on 4 vCPUs (AMD EPYC), summing to 46 s.", "Our DFT code, HSE06 single point with band energies (6 atoms, 6×6×6 k-mesh, bands at 3 k-points): 85 s on 16 vCPUs (AMD EPYC).", "Our DFT code, r²SCAN DFPT Γ-point phonons, permittivity and Born charges with their ground state (6 atoms, 160 k-points, 1,215-point k-mesh for the density and further k-points of its own for the field's response): 59 s on 16 vCPUs (AMD EPYC).", "pydefect, finite-size charge corrections, 6 runs: 2 s each on 4 vCPUs (Intel Xeon), summing to 12 s.", "Its runs, timed or not, include those on the perfect crystal, and any on an element, but not those behind its hull of competing phases."]}}